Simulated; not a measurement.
{"series": "Responses to fields and strains: AlN with 4 X on cation sites and 4 Gd on cation sites, in a cell of 48 formula units, stress-free", "what_changes": "the element X", "about": "These values are gathered from the members' own records, and the series may have further members that aren't given here. A pair of members is compared in the methods that have both. The methods disagree on it if two put it in opposite orders, each by more than any stated margin, and it's otherwise too close to tell if one is within that margin. Signs are counted likewise. A percentage is null where the mean size is within the margin. Agreement between methods doesn't show that they're right.", "quantities": [{"quantity": "the wurtzite phase's static permittivity along c", "methods_and_checks": ["DFT, for one domain at 0 K, from structures that the learned potential PET-MAD proposed. Each functional has its own relaxations. Against measurements, the static permittivity of stress-free cells in r²SCAN+rVV10 had errors of −35 to +15% (9 values) in AlN and its alloys."], "members": [{"member": "B", "r²SCAN+rVV10": 10.86, "r²SCAN": 10.87, "PBEsol": 11.61, "LDA": 11.34, "HSE06": 10.72}, {"member": "In", "r²SCAN+rVV10": 10.5, "r²SCAN": 10.54, "PBEsol": 11.19, "LDA": 10.9, "HSE06": 10.42}, {"member": "Ga", "r²SCAN+rVV10": 10.24, "r²SCAN": 10.27, "PBEsol": 10.92, "LDA": 10.65, "HSE06": 10.18}], "agreement": {"margin": 0.05, "all methods": {"on_each_member's_sign": {"agree": 3, "disagree": 0}, "on_each_pair's_order": {"agree": 3, "disagree": 0}}, "r²SCAN against r²SCAN+rVV10": {"on_each_member's_sign": {"agree": 3, "disagree": 0}, "on_each_pair's_order": {"agree": 3, "disagree": 0}, "mean_difference": 0.0267, "mean_absolute_difference_as_percent_of_the_mean_size": 0.3, "mean_absolute_difference_in_changes_between_members_as_percent_of_their_mean_size": 4.8}, "PBEsol against r²SCAN+rVV10": {"on_each_member's_sign": {"agree": 3, "disagree": 0}, "on_each_pair's_order": {"agree": 3, "disagree": 0}, "mean_difference": 0.707, "mean_absolute_difference_as_percent_of_the_mean_size": 6.7, "mean_absolute_difference_in_changes_between_members_as_percent_of_their_mean_size": 11.3}, "LDA against r²SCAN+rVV10": {"on_each_member's_sign": {"agree": 3, "disagree": 0}, "on_each_pair's_order": {"agree": 3, "disagree": 0}, "mean_difference": 0.43, "mean_absolute_difference_as_percent_of_the_mean_size": 4.1, "mean_absolute_difference_in_changes_between_members_as_percent_of_their_mean_size": 12.9}, "HSE06 against r²SCAN+rVV10": {"on_each_member's_sign": {"agree": 3, "disagree": 0}, "on_each_pair's_order": {"agree": 3, "disagree": 0}, "mean_difference": -0.0933, "mean_absolute_difference_as_percent_of_the_mean_size": 0.9, "mean_absolute_difference_in_changes_between_members_as_percent_of_their_mean_size": 12.9}}}, {"quantity": "the wurtzite phase's e33, in C/m²", "methods_and_checks": ["DFT, for one domain at 0 K, from structures that the learned potential PET-MAD proposed. Each functional has its own relaxations. Against measurements, the constants e of stress-free cells in r²SCAN+rVV10 had errors of −13 to +24% (14 values) in AlN and its alloys."], "members": [{"member": "B", "r²SCAN+rVV10": 1.7, "r²SCAN": 1.64, "PBEsol": 1.79, "LDA": 1.74, "HSE06": 1.73}, {"member": "In", "r²SCAN+rVV10": 1.48, "r²SCAN": 1.43, "PBEsol": 1.54, "LDA": 1.6, "HSE06": 1.49}, {"member": "Ga", "r²SCAN+rVV10": 1.49, "r²SCAN": 1.43, "PBEsol": 1.56, "LDA": 1.62, "HSE06": 1.5}], "agreement": {"margin": 0.015, "all methods": {"on_each_member's_sign": {"agree": 3, "disagree": 0}, "on_each_pair's_order": {"agree": 2, "disagree": 0, "too_close_to_tell": 1}}, "r²SCAN against r²SCAN+rVV10": {"on_each_member's_sign": {"agree": 3, "disagree": 0}, "on_each_pair's_order": {"agree": 2, "disagree": 0, "too_close_to_tell": 1}, "mean_difference": -0.0567, "mean_absolute_difference_as_percent_of_the_mean_size": 3.6, "mean_absolute_difference_in_changes_between_members_as_percent_of_their_mean_size": 4.5}, "PBEsol against r²SCAN+rVV10": {"on_each_member's_sign": {"agree": 3, "disagree": 0}, "on_each_pair's_order": {"agree": 2, "disagree": 0, "too_close_to_tell": 1}, "mean_difference": 0.0733, "mean_absolute_difference_as_percent_of_the_mean_size": 4.7, "mean_absolute_difference_in_changes_between_members_as_percent_of_their_mean_size": 13.6}, "LDA against r²SCAN+rVV10": {"on_each_member's_sign": {"agree": 3, "disagree": 0}, "on_each_pair's_order": {"agree": 2, "disagree": 0, "too_close_to_tell": 1}, "mean_difference": 0.0967, "mean_absolute_difference_as_percent_of_the_mean_size": 6.2, "mean_absolute_difference_in_changes_between_members_as_percent_of_their_mean_size": 40.9}, "HSE06 against r²SCAN+rVV10": {"on_each_member's_sign": {"agree": 3, "disagree": 0}, "on_each_pair's_order": {"agree": 2, "disagree": 0, "too_close_to_tell": 1}, "mean_difference": 0.0167, "mean_absolute_difference_as_percent_of_the_mean_size": 1.1, "mean_absolute_difference_in_changes_between_members_as_percent_of_their_mean_size": 9.1}}}, {"quantity": "the wurtzite phase's d33 with its plane clamped, in pm/V", "methods_and_checks": ["DFT, for one domain at 0 K, from structures that the learned potential PET-MAD proposed. Each functional has its own relaxations. Against measurements, the constants d of stress-free cells in r²SCAN+rVV10 had errors of −22 to +28% (9 values) in AlN and its alloys."], "members": [{"member": "B", "r²SCAN+rVV10": 5.18, "r²SCAN": 5.04, "PBEsol": 5.89, "LDA": 5.26, "HSE06": 5.33}, {"member": "In", "r²SCAN+rVV10": 4.5, "r²SCAN": 4.36, "PBEsol": 5.04, "LDA": 4.99, "HSE06": 4.55}, {"member": "Ga", "r²SCAN+rVV10": 4.39, "r²SCAN": 4.25, "PBEsol": 4.98, "LDA": 4.94, "HSE06": 4.48}], "agreement": {"margin": 0.05, "all methods": {"on_each_member's_sign": {"agree": 3, "disagree": 0}, "on_each_pair's_order": {"agree": 2, "disagree": 0, "too_close_to_tell": 1}}, "r²SCAN against r²SCAN+rVV10": {"on_each_member's_sign": {"agree": 3, "disagree": 0}, "on_each_pair's_order": {"agree": 3, "disagree": 0}, "mean_difference": -0.14, "mean_absolute_difference_as_percent_of_the_mean_size": 3.0, "mean_absolute_difference_in_changes_between_members_as_percent_of_their_mean_size": 0.0}, "PBEsol against r²SCAN+rVV10": {"on_each_member's_sign": {"agree": 3, "disagree": 0}, "on_each_pair's_order": {"agree": 3, "disagree": 0}, "mean_difference": 0.613, "mean_absolute_difference_as_percent_of_the_mean_size": 13.1, "mean_absolute_difference_in_changes_between_members_as_percent_of_their_mean_size": 21.5}, "LDA against r²SCAN+rVV10": {"on_each_member's_sign": {"agree": 3, "disagree": 0}, "on_each_pair's_order": {"agree": 2, "disagree": 0, "too_close_to_tell": 1}, "mean_difference": 0.373, "mean_absolute_difference_as_percent_of_the_mean_size": 8.0, "mean_absolute_difference_in_changes_between_members_as_percent_of_their_mean_size": 59.5}, "HSE06 against r²SCAN+rVV10": {"on_each_member's_sign": {"agree": 3, "disagree": 0}, "on_each_pair's_order": {"agree": 3, "disagree": 0}, "mean_difference": 0.0967, "mean_absolute_difference_as_percent_of_the_mean_size": 2.1, "mean_absolute_difference_in_changes_between_members_as_percent_of_their_mean_size": 12.7}}}, {"quantity": "the wurtzite phase's thickness coupling kt², in %", "methods_and_checks": ["DFT, for one domain at 0 K, from structures that the learned potential PET-MAD proposed. Each functional has its own relaxations. Against measurements, the coupling of stress-free cells in r²SCAN+rVV10 had errors of −4 to +94% (7 values) in AlN and its alloys."], "members": [{"member": "B", "r²SCAN+rVV10": 8.4, "r²SCAN": 7.9, "PBEsol": 9.3, "LDA": 8.3, "HSE06": 8.8}, {"member": "In", "r²SCAN+rVV10": 6.7, "r²SCAN": 6.3, "PBEsol": 7.3, "LDA": 7.6, "HSE06": 6.8}, {"member": "Ga", "r²SCAN+rVV10": 6.7, "r²SCAN": 6.3, "PBEsol": 7.4, "LDA": 7.8, "HSE06": 7.0}], "agreement": {"margin": 0.15, "all methods": {"on_each_member's_sign": {"agree": 3, "disagree": 0}, "on_each_pair's_order": {"agree": 2, "disagree": 0, "too_close_to_tell": 1}}, "r²SCAN against r²SCAN+rVV10": {"on_each_member's_sign": {"agree": 3, "disagree": 0}, "on_each_pair's_order": {"agree": 2, "disagree": 0, "too_close_to_tell": 1}, "mean_difference": -0.433, "mean_absolute_difference_as_percent_of_the_mean_size": 6.0, "mean_absolute_difference_in_changes_between_members_as_percent_of_their_mean_size": 5.9}, "PBEsol against r²SCAN+rVV10": {"on_each_member's_sign": {"agree": 3, "disagree": 0}, "on_each_pair's_order": {"agree": 2, "disagree": 0, "too_close_to_tell": 1}, "mean_difference": 0.733, "mean_absolute_difference_as_percent_of_the_mean_size": 10.1, "mean_absolute_difference_in_changes_between_members_as_percent_of_their_mean_size": 17.6}, "LDA against r²SCAN+rVV10": {"on_each_member's_sign": {"agree": 3, "disagree": 0}, "on_each_pair's_order": {"agree": 2, "disagree": 0, "too_close_to_tell": 1}, "mean_difference": 0.633, "mean_absolute_difference_as_percent_of_the_mean_size": 9.6, "mean_absolute_difference_in_changes_between_members_as_percent_of_their_mean_size": 70.6}, "HSE06 against r²SCAN+rVV10": {"on_each_member's_sign": {"agree": 3, "disagree": 0}, "on_each_pair's_order": {"agree": 2, "disagree": 0, "too_close_to_tell": 1}, "mean_difference": 0.267, "mean_absolute_difference_as_percent_of_the_mean_size": 3.7, "mean_absolute_difference_in_changes_between_members_as_percent_of_their_mean_size": 17.6}}}, {"quantity": "the wurtzite phase's C33, in GPa", "methods_and_checks": ["DFT, for one domain at 0 K, from structures that the learned potential PET-MAD proposed. Each functional has its own relaxations. Against measurements, the stiffness of stress-free cells in r²SCAN+rVV10 had errors of −16 to +14% (19 values) in AlN and its alloys."], "members": [{"member": "B", "r²SCAN+rVV10": 327.0, "r²SCAN": 326.0, "PBEsol": 304.0, "LDA": 330.0, "HSE06": 324.0}, {"member": "In", "r²SCAN+rVV10": 329.0, "r²SCAN": 328.0, "PBEsol": 305.0, "LDA": 320.0, "HSE06": 326.0}, {"member": "Ga", "r²SCAN+rVV10": 338.0, "r²SCAN": 337.0, "PBEsol": 313.0, "LDA": 328.0, "HSE06": 335.0}], "agreement": {"margin": 1.5, "all methods": {"on_each_member's_sign": {"agree": 3, "disagree": 0}, "on_each_pair's_order": {"agree": 1, "disagree": 2}}, "r²SCAN against r²SCAN+rVV10": {"on_each_member's_sign": {"agree": 3, "disagree": 0}, "on_each_pair's_order": {"agree": 3, "disagree": 0}, "mean_difference": -1.0, "mean_absolute_difference_as_percent_of_the_mean_size": 0.3, "mean_absolute_difference_in_changes_between_members_as_percent_of_their_mean_size": 0.0}, "PBEsol against r²SCAN+rVV10": {"on_each_member's_sign": {"agree": 3, "disagree": 0}, "on_each_pair's_order": {"agree": 2, "disagree": 0, "too_close_to_tell": 1}, "mean_difference": -24.0, "mean_absolute_difference_as_percent_of_the_mean_size": 7.2, "mean_absolute_difference_in_changes_between_members_as_percent_of_their_mean_size": 18.2}, "LDA against r²SCAN+rVV10": {"on_each_member's_sign": {"agree": 3, "disagree": 0}, "on_each_pair's_order": {"agree": 1, "disagree": 2}, "mean_difference": -5.33, "mean_absolute_difference_as_percent_of_the_mean_size": 2.2, "mean_absolute_difference_in_changes_between_members_as_percent_of_their_mean_size": 118.2}, "HSE06 against r²SCAN+rVV10": {"on_each_member's_sign": {"agree": 3, "disagree": 0}, "on_each_pair's_order": {"agree": 3, "disagree": 0}, "mean_difference": -3.0, "mean_absolute_difference_as_percent_of_the_mean_size": 0.9, "mean_absolute_difference_in_changes_between_members_as_percent_of_their_mean_size": 0.0}}}]}